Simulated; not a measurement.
{"formula": "Ba2AuSi3", "space_group": "Fmmm", "property": "Bader charges", "method": {"name": "r²SCAN, with Bader's analysis of the density", "program": "our DFT code", "known_error": "In our tests on over 100 crystals, our DFT code's and VASP's mean charges of an element differed by 0.01 e in the median, and by about 0.3 e at most, in perchlorates, where our DFT code's match a calculation with all the electrons."}, "notes": ["Sites are numbered by element in the order of the structure's list, and are given only where an element's atoms differ by 0.05 e or more.", "A Bader charge is not an oxidation state: in a salt it's usually smaller, and in an alloy it also counts how the atoms share the space.", "Our own script averages the atoms' charges, and gives any maximum of the density on a bond between two like atoms of a non-metal or metalloid to those atoms.", "Electrons between the atoms, as in an electride, count as an atom's unless the density has a maximum there.", "The values leave out spin–orbit coupling."], "structure": {"cell": {"a": 8.505, "b": 10.062, "c": 14.71}, "sites": [["Ba", "8f", 0.25, 0.25, 0.25], ["Ba", "8h", 0, 0.2468, 0], ["Au", "8i", 0, 0, 0.3336], ["Si", "8i", 0, 0, 0.1621], ["Si", "16n", 0.2448, 0, 0.0812]], "relaxed_in": "r²SCAN", "starting_structure": "a calculated one from the Open Quantum Materials Database"}, "values": {"mean_charges_e": {"Ba": 1.26, "Au": -1.11, "Si": -0.47}, "charges_of_unlike_sites_e": {"Ba1": 1.29, "Ba2": 1.23}, "mean_basin_volumes_Å3": {"Ba": 27.4, "Au": 29.8, "Si": 24.3}}, "ground_state": {"method": "r²SCAN", "program": "our DFT code", "energy_above_hull_meV_per_atom": 0, "magnetic_order": "none"}, "run_times": {"this_property": ["Our DFT code, r²SCAN single point with Bader charges (12 atoms, 288 k-points): 13 s on 16 vCPUs (AMD EPYC)."]}}